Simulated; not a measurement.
{"formula": "BaInGa2", "space_group": "Pnma", "property": "electric field gradients and quadrupole couplings", "method": {"name": "r²SCAN", "program": "dft", "known_error": "In our tests on 74 crystals, 83 quadrupole couplings of various elements lay typically 10% from the measured ones, and within 25% four times in five, though small ones can be far off."}, "notes": ["The gradients are for atoms at rest. Vzz is the tensor's principal value of largest size. A coupling is the size of eQVzz/h, for the isotope's tabulated quadrupole moment Q (Stone, IAEA, INDC(NDS)-0833, 2021). A site's number counts its element's sites in the structure's order.", "Spin–orbit coupling is left out, which can move the gradients at and beside In. In our tests it moved some heavy elements' by next to nothing, and Bi's in Bi₂Se₃ by over half."], "caution": "Some of these results are doubtful; see the notes after them.", "structure": {"cell": {"a": 7.882, "b": 4.547, "c": 12.064}, "sites": [["Ba", "4c", 0.1315, 0.25, 0.1338], ["In", "4c", 0.1461, 0.25, 0.438], ["Ga", "4c", 0.0345, 0.25, 0.6603], ["Ga", "4c", 0.2016, 0.25, 0.8434]], "relaxed_in": "r²SCAN", "starting_structure": "a calculated one from the Alexandria database"}, "values": {"sites": {"Ba": {"Vzz_1e21_V_per_m2": -0.49, "asymmetry": 0.05, "isotope": "137Ba", "quadrupole_coupling_size_MHz": 2.81, "highest_NQR_line_MHz": 1.41}, "In": {"Vzz_1e21_V_per_m2": -3.82, "asymmetry": 0.58, "isotope": "115In", "quadrupole_coupling_size_MHz": 71.3, "highest_NQR_line_MHz": 11.6}, "Ga1": {"Vzz_1e21_V_per_m2": 3.65, "asymmetry": 0.87, "Vzz_axis": "along b", "isotope": "69Ga", "quadrupole_coupling_size_MHz": 15.1, "highest_NQR_line_MHz": 8.44}, "Ga2": {"Vzz_1e21_V_per_m2": -3.35, "asymmetry": 0.86, "Vzz_axis": "at 67° to its shortest bond (to Ga)", "isotope": "69Ga", "quadrupole_coupling_size_MHz": 13.9, "highest_NQR_line_MHz": 7.73}}}, "ground_state": {"method": "r²SCAN", "program": "dft", "energy_above_hull_meV_per_atom": 32, "magnetic_order": "none"}, "notes_on_the_results": {"notes": ["By Löwdin's projections, Ga1's p orbital along the axis of Vzz holds 0.69 electrons, and the two across it 0.74 each on average; Ga2's p orbital along the axis of Vzz holds 0.81 electrons, and the two across it 0.70 each on average. These counts move charge from anions to cations, so they compare only between sites with like neighbours, and to about 0.03 electron. In our tests an imbalance of under 0.2 electron followed the gradient poorly.", "At Ba and In, a coarser mesh of k-points may change the gradient by up to a quarter, or by 0.04 × 10²¹ V/m² where it is small.", "Where the asymmetry is near 1, Vzz's sign and axis say little."]}, "run_times": {"this_property": ["r²SCAN single point with electric field gradients, 2 runs (16 atoms): 11 s (210 k-points) and 42 s (432 k-points) on 16 vCPUs.", "r²SCAN single point (16 atoms, 210 k-points): 24 s on 16 vCPUs (Intel Xeon).", "Together these used 21 vCPU-minutes."]}}